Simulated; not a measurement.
{"formula": "La3Mg3Pd2In", "space_group": "P-62m", "property": "plasma frequency and Fermi velocity", "method": {"name": "r²SCAN", "program": "The DFT code and BoltzTraP2 26.3.1", "known_error": "In our tests on 28 metals, its plasma frequencies missed the measured ones by 13% in the median and were mostly too high, most of all in the magnets Fe and FeSn, at 1.7 and 2.6 times the measured."}, "notes": ["BoltzTraP2 interpolated the bands from 209 irreducible k-points. The sums over the Fermi surface are at 300 K, without spin–orbit coupling. The plasma frequency is Drude's, unscreened. All electrons are taken to have one mean free path λ, which isn't calculated. Correlations that make electrons heavier are left out."], "values": {"plasma_frequency_eV": 3.2, "rms_fermi_velocity_1e5_m_per_s": 4.14, "resistivity_times_mean_free_path_1e-16_ohm_m2": 21.1, "lowest_plasma_frequency_eV": 2.34, "highest_plasma_frequency_eV": 4.44, "resistivity_times_mean_free_path_along_best_axis_1e-16_ohm_m2": 11.3, "resistivity_times_mean_free_path_along_worst_axis_1e-16_ohm_m2": 36.9}, "structure": {"cell": {"a": 7.645, "c": 4.485}, "sites": [["La", "3f", 0.4308, 0, 0], ["Mg", "3g", 0.7545, 0, 0.5], ["Pd", "2d", "1/3", "2/3", 0.5], ["In", "1a", 0, 0, 0]], "relaxed_in": "r²SCAN", "starting_structure": "a calculated one from the Open Quantum Materials Database"}, "ground_state": {"method": "r²SCAN", "program": "dft", "energy_above_hull_meV_per_atom": 53, "magnetic_order": "none"}, "notes_on_the_results": {"notes": ["The plasma frequency is 2.34 eV in the ab plane and 4.44 along c, with a root mean square of 3.20. On their own k-mesh, these sums have 0.58 states per eV and atom at the Fermi level.", "The resistivity times λ is 36.9 × 10⁻¹⁶ Ω m² in the ab plane and 11.3 along c, with a harmonic mean of 21.1."]}, "run_times": {"this_property": ["r²SCAN single point with band energies (9 atoms, 225 k-points, bands at 42 k-points): 18 s on 4 vCPUs (AMD EPYC).", "r²SCAN single point with band energies, 4 runs (9 atoms, 225 k-points): from 12 s (bands at 96 k-points) to 27 s (bands at 320 k-points) on 16 vCPUs (AMD EPYC), summing to 80 s.", "BoltzTraP2, band interpolation and Boltzmann transport, 3 runs (9 atoms, 7 bands): from 3 s (42 irreducible k-points) to 4 s (209 irreducible k-points) on 4 vCPUs (AMD EPYC), summing to 10 s.", "Together these used 23 vCPU-minutes."]}}